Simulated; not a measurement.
{"fragment": "CHOH", "formula": "CH2O", "covered_by": "CO*, 10 in the cell, or 9.8 a nm²", "face": "Ru(0001)", "about": "Part of a network of reactions for the thermal atomic layer deposition of Ru on itself. The slab was cut from the crystal at rev-vdW-DF2's lattice (a = 2.711, c = 4.276 Å), and is 6.4 Å thick, with its lowest 50% of atoms held. In rev-vdW-DF2's tests of this slab with Cl, CO and an adatom, a finer k-mesh than the energies' moved an energy of adsorption by up to 0.01 eV (0.5%), a wider cell (where the site was the same) by 0.01 eV (0.6%), and more held layers by 0.07 eV (3.3%), where the percentages are of those energies' mean size.", "method": "Plane-wave PAW DFT in our DFT code. rev-vdW-DF2 made the structures and vibrations, from starts that learned potentials proposed, and r²SCAN+rVV10, optB88-vdW and RPBE are single points on those structures. optB88-vdW is close kin to rev-vdW-DF2, so their agreement shows little. RPBE has no dispersion, so it binds large fragments too weakly, to the slab and to each other. A star marks what is adsorbed. Energies are electronic, with no zero-point energy unless they say so. PET-MAD ran with D3 dispersion. The slab is Ru64, with its lowest 32 atoms held, in a cell of 1.02 nm² by 22.5 Å, with a dipole correction. Its k-mesh is 2×2 shifted for structures and 3×3 shifted for energies, which are extrapolated from a Gaussian smearing of 0.2 eV. Each energy had a search for lower electronic states. rev-vdW-DF2's also tested for a magnet, and the other methods have spin only where it found one. In a bond or a structure the slab's atoms are marked (s) and the layer's (l), and z is from the slab's highest atom under the layer alone. Atoms count as bonded within 1.22 times the sum of their covalent radii plus 0.1 Å, and hollows of different stacking aren't told apart. Wavenumbers are with the slab held still, so by the reduced mass the stretch of a bond to one of its atoms is too low, by up to about half where that atom is much the lighter. The layer is held still too, so the stretch of a heavy atom's bond to one of its light atoms can be several times too low. The layer's copies are spectators, and whatever the equation names is added to them. Every structure has that same count, which stay whole on the slab but are arranged anew, and its energy is taken against the layer alone, as its own search arranged it, which needn't be the lowest way. What is added can squeeze the spectators into the rest of a small cell, which can cost more than on a wide face at this coverage. Only a metal atom that is added, bare or in a complex, may bond to spectators, and not if one of its ligands is their like. Any other bond to one counts as another species, and so as another step. Whether such a layer would form, or last at a process's temperature, isn't tested here.", "the_layer_alone_in_rev-vdW-DF2": {"copies_by_their_bonds": {"C to 3 Ru": 7, "C to 1 Ru": 3}}, "known_errors": ["Against 9 binding energies of H, O and small molecules on Ru, Rh and Ir, derived from measurements, the mean absolute error was 0.33 eV (29% of the mean size) in rev-vdW-DF2, 0.49 (43%) in r²SCAN+rVV10, 0.33 (29%) in optB88-vdW and 0.29 (25%) in RPBE. In rev-vdW-DF2, all of them were too strong. RPBE's error is mostly that of NH₃ and two alkanes, which it binds too weakly or not at all. In rev-vdW-DF2, 7 differences between them of over 0.2 eV (0.61 on average) were 25% off, and 100% had the right sign. So rev-vdW-DF2 missed our pass mark (0.2 eV and 25%, with differences under 50% off and 85% right in sign). Trends between faces are barely tested. No measured case had a halogen, a precursor or a large ligand, or was on Mo or a compound.", "That check is of clean faces. Among spectators only two values were checked, water's binding among O on Ru and CO's barrier to burning among O on Rh (with 0.44 of a layer, against the measured 0.5), and the mean absolute error was 0.18 eV (20% of the mean size) in rev-vdW-DF2, 0.33 (37%) in r²SCAN+rVV10, 0.18 (21%) in optB88-vdW and 0.27 (30%) in RPBE. These are too few for a pass.", "A lower arrangement may exist. A fragment that is no step's reactant has seldom had such a start.", "Of 161 random states and tops on covered faces, a search twice as long from another seed found one lower by over 0.1 eV for 29 (18%), by 1.12 eV at most, and only a higher one for 25. It found one for 1 of the 2 that had none.", "In 14 random cases with no spin in the narrower cells, VASP's r²SCAN+rVV10 gave the saddles' heights over their two ends within 0.008 eV of this program's on average (1.0% of their mean size), and 0.04 eV at worst."], "search": "The learned potential PET-MAD relaxed 72 starts, and then 32 changes to the lowest. Some were set aside, as it bonded to a spectator (5 starts). Another learned potential relaxed the lowest again. DFT relaxed 5 of the proposed structures.", "reaction": "CH4(g) + H2O(g) → CHOH* + 2 H2(g)", "its_energy_eV": {"covered": {"rev-vdW-DF2": 0.9, "r²SCAN+rVV10": 0.97, "optB88-vdW": 0.93, "RPBE": 2.15, "range": "1.25 eV, 101% of their mean size (0.07 eV without RPBE)", "signs": "agree"}}, "in_rev-vdW-DF2": {"bonded": "C to 2 Ru; O to 1 Ru", "bonds_to_the_slab_Å": {"C1–Ru(s)": [2.06, 2.08], "O3–Ru(s)": [2.23]}, "own_bonds_Å": {"C1–H2": 1.1, "C1–O3": 1.43, "O3–H4": 0.99}, "bader_charge_e": -0.2, "bader_charges_e": {"C1": 0.15, "H2": 0.09, "O3": -1.03, "H4": 0.6}, "work_function_eV": {"the_layer_alone": 6.91, "with_it": 6.63}, "wavenumbers_cm-1": "195 255 334 436 548 612 761 894 1118 1258 2947 3442", "to_the_nearest_spectators_Å": ["H4–O(l) 2.65", "C1–C(l) 2.76", "C1–C(l) 2.81"], "structure_Å": "C1 0.00 0.00 1.58; H2 0.05 -0.66 2.47; O3 -0.03 1.37 2.00; H4 0.72 1.56 2.62; Ru(s) -1.33 -0.30 0.04; Ru(s) 1.31 -0.31 0.00; Ru(s) 0.00 2.04 -0.13; O(l) 2.53 3.50 2.69; C(l) -2.71 0.49 1.44; C(l) 2.76 0.49 1.42"}, "notes": ["So that value says nothing of the layer's effect, and isn't given."], "run_times": ["a search for a fragment's layers with the learned potential PET-MAD (104 atoms): 2,716 s on 16 vCPUs (AMD EPYC).", "anneals by molecular dynamics, and relaxations with a learned potential, and not DFT (84 atoms): 67 s on one shared H100.", "relaxations with a learned potential, and not DFT, 2 runs (84 to 88 atoms): 2 s each on one shared H100.", "rev-vdW-DF2 relaxation of a slab in our DFT code, 9 runs (84 to 88 atoms): 60 to 220 s each on 16 vCPUs (AMD EPYC, Intel Xeon).", "rev-vdW-DF2 single point on a slab in our DFT code, with a search for lower electronic states, 3 runs (84 to 88 atoms): 22 to 1,215 s each on 16 vCPUs (AMD EPYC, Intel Xeon).", "a search for a fragment's poses with the learned potential PET-MAD (68 atoms): 105 s on 16 vCPUs (AMD EPYC).", "a search for a fragment's poses among spectators with the learned potential PET-MAD (88 atoms): 434 s on 16 vCPUs (AMD EPYC).", "r²SCAN+rVV10 single point on a slab in our DFT code, with a search for lower electronic states, 2 runs (84 to 88 atoms): 137 to 213 s each on 16 vCPUs (AMD EPYC, Intel Xeon).", "optB88-vdW single point on a slab in our DFT code, with a search for lower electronic states, 2 runs (84 to 88 atoms): 42 to 71 s each on 16 vCPUs (AMD EPYC, Intel Xeon).", "RPBE single point on a slab in our DFT code, with a search for lower electronic states, 2 runs (84 to 88 atoms): 32 to 53 s each on 16 vCPUs (AMD EPYC).", "rev-vdW-DF2 force constants of an adsorbate by finite differences in our DFT code (88 atoms): 434 s on 16 vCPUs (AMD EPYC)."]}